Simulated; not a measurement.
{"formula": "Y2WO6", "space_group": "P2_12_12_1", "property": "quasiparticle band gap", "method": {"name": "G₀W₀ from r²SCAN, without phonons or spin–orbit coupling, but for the values that name the coupling", "program": "dft", "known_error": "In our tests on 47 oxides of early transition metals, G₀W₀ from r²SCAN was nearly always too wide: by 0.3 eV on average against ten band gaps, and by 1.2 against 37 edges of absorption. With Ti, V or Cr that is probably partly because our basis is incomplete."}, "notes": ["For the gap with spin–orbit coupling, each band edge is moved as the coupling moves it in r²SCAN.", "Excitons absorb light below this gap: by some tens of meV in a covalent semiconductor, by up to several tenths of an eV in an oxide, and by 1 to 4 eV where molecular ions or separate groups, such as NO₂⁻ or VO₄³⁻, hold them.", "The DFT code gives the quasiparticle levels, and our own scripts extrapolate them in plane waves and k-points and interpolate them onto a denser mesh of k-points.", "Coordinates of k are in the reciprocal axes of the conventional cell.", "The remaining notes are on the crystal's structure and ground state.", "A real form can lie above another if it is made at high pressure or temperature. DFT can also misrank two forms, as r²SCAN puts rutile above anatase, and hcp Co above bcc."], "caution": "Some of these results are doubtful; see the notes after them.", "structure": {"cell": {"a": 5.22, "b": 9.049, "c": 9.905}, "sites": [["Y", "4a", 0.0196, 0.103, 0.4656], ["Y", "4a", 0.0369, 0.2195, 0.8719], ["W", "4a", 0.0392, 0.495, 0.3471], ["O", "4a", 0.0827, 0.8439, 0.0307], ["O", "4a", 0.1749, 0.9528, 0.2965], ["O", "4a", 0.1831, 0.6374, 0.8194], ["O", "4a", 0.1932, 0.6392, 0.2365], ["O", "4a", 0.2307, 0.1129, 0.0679], ["O", "4a", 0.2525, 0.4102, 0.9936]], "relaxed_in": "r²SCAN", "starting_structure": "a measured one from the Crystallography Open Database"}, "values": {"band_gap_eV": 5.46, "gap_type": "indirect, but nearly direct", "valence_top_at": "zone-boundary point k = (0, 0.5, 0)", "conduction_bottom_at": "zone-boundary point k = (0, 0.5, 0.5)", "least_direct_gap_eV": 5.47, "least_direct_gap_at": "zone-boundary point k = (0, 0.5, 0.5)", "numerical_error_eV": 0.07, "quasiparticle_weight_at_valence_top": 0.76, "quasiparticle_weight_at_conduction_bottom": 0.8, "gap_between_the_same_states_in_r²SCAN_eV": 3.91, "gap_between_the_same_states_with_bare_exchange_eV": 14.1, "band_gap_with_spin_orbit_eV": 5.39, "gap_type_with_spin_orbit": "direct, or nearly so", "valence_top_with_spin_orbit_at": "zone-boundary point k = (0, 0, 0.5)", "conduction_bottom_with_spin_orbit_at": "zone-boundary point k = (0, 0, 0.5)", "least_direct_gap_with_spin_orbit_eV": 5.39}, "ground_state": {"method": "r²SCAN", "program": "dft", "energy_above_hull_meV_per_atom": 16, "band_gap_eV": 3.91, "band_gap_with_spin_orbit_eV": 3.83, "magnetic_order": "none"}, "notes_on_the_results": {"notes": ["Those differ slightly, which adds to the error of any difference between the runs, and can by itself fail a check.", "Other k-points, in another valley or along a flat band, lie so near an edge in energy that whether the gap is direct is too close to tell. Taken at face value, the valence band is about as high at the zone-boundary point k = (0, 0, 0.5) as at the zone-boundary point k = (0, 0.5, 0), and the conduction band is 0.03 eV higher at the zone-boundary point k = (0, 0, 0.5) than at the zone-boundary point k = (0, 0.5, 0.5).", "On 16 k-points, with the screening and the empty bands cut off at 100 eV, G₀W₀'s gap is an unconverged 5.29 eV. Extrapolating the mesh, from 8 and 16 points, changes that by 0.00 eV. Extrapolating the basis, by runs with harder PAW files and cutoffs of up to 260 eV on a coarser mesh, and by a remainder that is fitted to higher cutoffs in small cells, changes it by +0.17 eV. The numerical error is about ±0.07 eV, mostly from the basis.", "The remaining notes are on the crystal's structure and ground state.", "The crystal lies 16 meV per atom above another structure of this formula, one from the Materials Project in space group P2/c."]}, "run_times": {"this_property": ["G₀W₀@r²SCAN quasiparticle energies with their ground state, 2 runs (36 atoms, 1,206 bands, 100 eV screening cutoff): 2.4 min (8 k-points) and 8.7 min (16 k-points) on 16 vCPUs (AMD EPYC).", "G₀W₀@r²SCAN quasiparticle energies with their ground state (36 atoms, 2 k-points, 1,206 bands, 100 eV screening cutoff): 55 s on 4 vCPUs (AMD EPYC).", "G₀W₀@r²SCAN quasiparticle energies with their ground state, 2 runs (36 atoms, 2 k-points): 5.7 min (1,315 bands, 105 eV screening cutoff) and 17 min (2,424 bands, 165 eV screening cutoff) on 16 vCPUs (AMD EPYC).", "G₀W₀@r²SCAN quasiparticle energies with their ground state (36 atoms, 2 k-points, 4,626 bands, 260 eV screening cutoff): 32 min on 60 vCPUs (Intel Xeon).", "r²SCAN single point with band energies, 2 runs (36 atoms, 24 k-points): 15 s (bands at 2 k-points) and 29 s (bands at 1 k-point) on 4 vCPUs (AMD EPYC).", "r²SCAN+SOC single point with band energies (36 atoms, 24 k-points, with a search for the band edges over many further k-points): 49 s on 16 vCPUs (AMD EPYC).", "Together these used 41 vCPU-hours."]}}